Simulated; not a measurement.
{"formula": "La3NbO7", "space_group": "Cmcm", "property": "core-level binding energy in X-ray photoemission", "of": {"line": "Nb 3d5/2"}, "method": {"name": "HSE06 without the valence electrons' spin–orbit coupling, with a core electron taken out of one atom in a supercell of 88 atoms, and the valence electrons relaxed (ΔSCF)", "program": "dft", "known_error": "In our tests without moments, this calculation in HSE06 put 15 measured lines of elements past Ti too low by 0.4 to 2.8 eV, so only differences between one element's crystals should be set against measurements."}, "notes": ["The hole leaves the supercell charged. The DFT code adds 0.40 eV for its periodic images, with the electrons' permittivity of 4.6 to 4.7 that it gives in r²SCAN.", "Counted from the valence band's top, an energy tells as much of that top as of the atom's charge, and a spectrum that is counted from the Fermi level would lie higher.", "The energies are the calculation's own, with no measured line to set their scale. In the supercell, the DFT code's search for a lower state of the electrons was off. Satellites, vibrations and surfaces are left out.", "The remaining notes are on the crystal's structure and ground state.", "A measured crystal that otherwise matches it is reported with a distortion to a lower symmetry, which the calculated one lacks.", "In a wide-gap oxide of Ti, V, Nb, Ta, Mo or W, the gap in r²SCAN is typically 0 to 15% below the measured edge of absorption, by our tests."], "structure": {"cell": {"a": 11.195, "b": 7.56, "c": 7.785}, "sites": [["La", "4a", 0, 0, 0], ["La", "8g", 0.2258, 0.3004, 0.25], ["Nb", "4b", 0, 0.5, 0], ["O", "4c", 0, 0.4352, 0.25], ["O", "8g", 0.13, 0.0254, 0.25], ["O", "16h", 0.1244, 0.3148, 0.5339]], "relaxed_in": "r²SCAN", "starting_structure": "a calculated one from the Materials Project"}, "values": {"binding_energy_from_the_valence_band_top_eV": 203.21, "counted_from": "the valence band's top"}, "ground_state": {"method": "r²SCAN", "program": "dft", "energy_above_hull_meV_per_atom": 0, "magnetic_order": "none"}, "notes_on_the_results": {"notes": ["The same calculation in plain r²SCAN gives 204.88 eV. Part of that difference is the core's own, and alike in all of the element's crystals."]}, "run_times": {"this_property": ["HSE06 single point (22 atoms, 16 k-points): 16 s on 16 vCPUs (AMD EPYC).", "r²SCAN DFPT permittivity and Born charges with their ground state (22 atoms, 36 k-points, 36-point k-mesh for the density and further k-points of its own for the field's response): 26 s on 16 vCPUs (AMD EPYC).", "pydefect, image-charge correction: 2 s on 4 vCPUs (AMD EPYC).", "HSE06 ΔSCF core-level binding energy from a ground state and a spin-polarised core-hole run (88 atoms, 4 k-points): 42 min on 32 vCPUs (Intel Xeon).", "r²SCAN single point (22 atoms, 16 k-points): 7 s on 4 vCPUs (AMD EPYC).", "r²SCAN ΔSCF core-level binding energy from a ground state and a spin-polarised core-hole run (88 atoms, 4 k-points): 93 s on 16 vCPUs (AMD EPYC).", "Together these used 23 vCPU-hours."]}}